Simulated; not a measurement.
{"formula": "Sc5NbGa6", "space_group": "C2/m", "property": "orbital make-up of the electronic states", "method": {"name": "r²SCAN, with Löwdin's projections of the states", "program": "our DFT code", "known_error": "In our tests on 61 crystals, our DFT code and VASP agreed within 0.05 eV on a centre and 1 point on a share nine times in ten, but another choice of orbitals often changes a share by 10 to 60% of itself, and typically moves a centre by 0.1 eV, or by 0.3 for an early metal's d and 0.7 for a metal's p."}, "notes": ["Our DFT code projects the states on free atoms' orbitals, made orthogonal by Löwdin's method, and our own script averages over energy, so counts and shares are approximate.", "A shell's centre is the mean energy of the middle 80% of its filled states, over all its element's atoms, and its marks are the means around their 10% and 90% points. Its count includes its share of the bonds, so a formally empty shell has one too.", "Energies are from the Fermi level, and states are counted down to −17 eV. A shell may have gaps between its marks, so its centre is a mean and needn't be a level. Weight in a distant band can pull a mark far out, and the centre too.", "Densities of states are of both spins, and are converged to about 5%, except beside narrow peaks and in dips. Those at the Fermi level are averaged over about 0.1 eV, so beside a steep edge they take in its tail.", "The rest of the states lies in shells that aren't named, such as most elements' outer s, or in no orbital, as between the atoms. Most metals' empty p shells aren't projected on, so their neighbours' counts and shares take in part of that weight.", "The d shell of Sc is wide enough to take in part of the neighbours' states, so its weight in the filled states and at the Fermi level can be too high."], "caution": "The crystal's structure or ground state is in some doubt; see the notes after the results.", "structure": {"cell": {"a": 14.512, "b": 6.015, "c": 4.984, "beta": 94.26}, "sites": [["Sc", "2a", 0, 0, 0], ["Sc", "4i", 0.1691, 0, 0.6843], ["Sc", "4i", 0.332, 0, 0.319], ["Nb", "2b", 0, 0.5, 0], ["Ga", "4h", 0, 0.2594, 0.5], ["Ga", "8j", 0.16, 0.2553, 0.1828]], "relaxed_in": "r²SCAN", "starting_structure": "a calculated one from the Alexandria database"}, "values": {"filled_shells": {"Sc 3d": {"electrons_per_atom": 1.9, "centre_eV": -1.81, "lower_mark_eV": -5.6, "upper_mark_eV": -0.3}, "Nb 4d": {"electrons_per_atom": 4.4, "centre_eV": -1.8, "lower_mark_eV": -5.2, "upper_mark_eV": -0.3}, "Ga 4s": {"electrons_per_atom": 1.1, "centre_eV": -6.68, "lower_mark_eV": -8.8, "upper_mark_eV": -3.3}, "Ga 4p": {"electrons_per_atom": 2.4, "centre_eV": -2.75, "lower_mark_eV": -6.7, "upper_mark_eV": -0.9}}, "states_at_the_fermi_level_per_eV_per_atom": 0.56, "mean_states_per_eV_per_atom_in_ranges_from_the_fermi_level": {"−1.5 to 0 eV": 0.58, "−0.3 to 0 eV": 0.54, "0 to 0.3 eV": 0.56, "0 to 1.5 eV": 0.63}, "shares_at_the_fermi_level_percent": {"Sc 3d": 55, "Ga 4p": 19, "Nb 4d": 19, "Ga 4s": 3, "the rest": 4}, "states_at_the_fermi_level_per_eV_per_atom_of_its_element": {"Sc 3d": 0.74, "Nb 4d": 1.26, "Ga 4s": 0.031, "Ga 4p": 0.22}}, "ground_state": {"method": "r²SCAN", "program": "our DFT code", "energy_above_hull_meV_per_atom": 84, "magnetic_order": "antiferromagnetic", "kind_of_order_is_decided_in_this_method": false}, "notes_on_the_results": {"notes": ["Within 1.5 eV of the Fermi level the density of states, per eV and atom and averaged over about 0.1 eV, is highest (0.81) at the upper end of that range. Within 1.5 eV of the Fermi level it is lowest (0.53) at −0.55 eV.", "The remaining notes are on the crystal's structure and ground state.", "The magnetic order is undecided, since the lowest states are too close to rank with confidence. DFT often gives a metal weak moments that the real one lacks, so this one's may not be real."]}, "run_times": {"this_property": ["Our DFT code, r²SCAN single point with density of states (24 atoms, 7×7×7 k-mesh, 13×13×13 k-mesh for the density of states, spin-polarised): 12 min on 16 vCPUs (AMD EPYC)."]}}